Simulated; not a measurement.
{"formula": "C14H8N2O8", "space_group": "Aea2", "property": "relaxed structure and formation energy", "method": {"name": "r²SCAN+rVV10", "program": "dft", "known_error": "On molecular and organic crystals with hydrogen in our tests, none with a Hubbard U, it put 14 formation energies 0.1 eV per atom below their measured enthalpies, and made volumes 5% too small, on average. Its competing phases and elements may have used any of our builds. Put on one zero, their energies agreed within 0.13 meV per atom in nine of ten, but about one magnetic run in fifty ended in another state."}, "notes": ["The hull is built from a list of measured and predicted phases of these elements, in the same method. Most of those were relaxed by a learned potential and then loosely by DFT, which in a few left the potential's cell as it was.", "The formation energy leaves out zero-point energy, which matters with so much hydrogen.", "The cohesive energy is relative to free atoms, and not to free molecules.", "An organic compound can lie far above the hull and still keep, since its bonds change only over high barriers.", "The groups are judged by their atoms' distances, and leave out bonds to metals.", "A label such as C1 counts that element's sites, in the structure's order.", "The formation energy is relative to graphite, H₂ molecules, O₂ molecules and N₂ molecules.", "Our list of phases has no other structure of this formula, so none was compared.", "In a crystal of molecules, the gap in r²SCAN+rVV10 was typically 35 to 45% narrower than by G₀W₀ in our tests."], "values": {"formation_energy_eV_per_atom": -0.493, "energy_above_hull_meV_per_atom": 198, "cohesive_energy_eV_per_atom": 5.46, "band_gap_eV": 3.13, "gap_is_direct": false, "least_direct_gap_eV": 3.19, "density_g_per_cm3": 1.77, "volume_Å3_per_atom": 9.76, "magnetic_order": "none", "covalent_groups_of_non_metals_per_formula_unit": {"C14H8N2O8": 1}, "dimensions_of_bonding": 0, "is_polar": true, "nearest_neighbours_Å": {"H–O": 1.0, "C–H": 1.08, "C–O": 1.22, "C–N": 1.33, "C–C": 1.38}, "neighbours": {"C1 and C3": "1 N at 1.33 Å and 2 C at 1.39 to 1.49 Å", "C2 and C7": "2 O at 1.22 to 1.31 Å (121 to 125° apart) and 1 C at 1.49 Å", "C4 and C6": "1 H at 1.08 Å and 2 C at 1.38 to 1.39 Å (C–C–C 118 to 120°)", "C5": "3 C (1 at 1.39, 1 at 1.40 and 1 at 1.49 Å)", "H1": "1 O at 1.00 Å, facing 1 O at 1.75 Å (O–H···O 157°)", "H2 and H3": "1 C at 1.08 Å", "H4": "1 O at 1.01 Å, facing 1 O at 1.56 Å (O–H···O 178°)", "O1 and O2": "1 H at 1.00 to 1.01 Å and 1 C at 1.31 Å", "O3 and O4": "1 C at 1.22 Å", "N": "2 C at 1.33 Å (119° apart)"}, "lowest_mixture_of_other_formulas": [{"formula": "NH4HCO3", "space_group": "Pccn", "share_of_atoms": 0.469, "formation_energy_eV_per_atom": -0.965, "structure_is_from": "the Materials Project"}, {"formula": "C", "share_of_atoms": 0.328}, {"formula": "CO2", "space_group": "Pa-3", "share_of_atoms": 0.141, "formation_energy_eV_per_atom": -1.384, "structure_is_from": "the Materials Project"}, {"formula": "C3H3O3N3", "space_group": "C2/c", "share_of_atoms": 0.062, "formation_energy_eV_per_atom": -0.711, "structure_is_from": "the Materials Project"}], "energy_above_that_mixture_meV_per_atom": 198}, "structure": {"cell": {"a": 9.194, "b": 17.517, "c": 7.756}, "sites": [["C", "8b", 0.0625, 0.0268, 0], ["C", "8b", 0.1073, 0.22, 0.1594], ["C", "8b", 0.1447, 0.1442, 0.0844], ["C", "8b", 0.1844, 0.0569, 0.4678], ["C", "8b", 0.2019, 0.0054, 0.944], ["C", "8b", 0.2127, 0.1281, 0.5374], ["C", "8b", 0.2328, 0.4316, 0.3556], ["H", "8b", 0.0654, 0.3233, 0.7649], ["H", "8b", 0.075, 0.0423, 0.4286], ["H", "8b", 0.1279, 0.1701, 0.5569], ["H", "8b", 0.1505, 0.3563, 0.2055], ["O", "8b", 0.0115, 0.2742, 0.7522], ["O", "8b", 0.1269, 0.4083, 0.2558], ["O", "8b", 0.15, 0.3993, 0.8725], ["O", "8b", 0.1864, 0.2751, 0.1344], ["N", "8b", 0.0357, 0.0948, 0.0695]], "relaxed_in": "r²SCAN+rVV10", "before_relaxation": {"source": "a measured one from the Crystallography Open Database", "space_group": "Aea2", "cell": {"a": 9.316, "b": 17.611, "c": 7.964}, "sites": [["C", "8b", 0.0619, 0.0268, 0], ["C", "8b", 0.1052, 0.2198, 0.1577], ["C", "8b", 0.1429, 0.1442, 0.0831], ["C", "8b", 0.1885, 0.0582, 0.4656], ["C", "8b", 0.1998, 0.0063, 0.9437], ["C", "8b", 0.2167, 0.1293, 0.5344], ["C", "8b", 0.2308, 0.4331, 0.3562], ["H", "8b", 0.0536, 0.318, 0.7514], ["H", "8b", 0.0935, 0.045, 0.4336], ["H", "8b", 0.143, 0.1661, 0.5475], ["H", "8b", 0.1464, 0.3681, 0.2161], ["O", "8b", 0.0134, 0.2754, 0.7479], ["O", "8b", 0.1252, 0.4102, 0.2588], ["O", "8b", 0.1536, 0.401, 0.8712], ["O", "8b", 0.1821, 0.275, 0.1359], ["N", "8b", 0.0347, 0.0945, 0.0704]]}}, "measured": ["Measured at 100 K: a = 9.316 Å, b = 17.611 Å and c = 7.964 Å (Dawid et al., Dalton Transactions, 2009; COD 7001102). The relaxed volume is 4.4% smaller. In the measured cell, the relaxed fractional coordinates put every atom but H within 0.05 Å of its measured place, and every H within 0.23 Å. A measured place of H is often rough, above all where it was found with X-rays, which hardly see H and put it too near the atom that it is bonded to."], "notes_on_the_results": {"notes": ["DFT reaches this structure both by itself and after a learned potential has taken the relaxation's first steps. No distortion of lower symmetry was looked for, except any that an order of spins or orbitals brings, so the crystal may be unstable against one.", "The strongest bonds, judged by their lengths, form separate C₁₄H₈O₈N₂ groups, and the shortest contact between those is H–O at 1.56 Å. Between atoms other than H it is O–O at 2.57 Å.", "No moments survive from a start with parallel spins.", "The band gap is indirect, from a point near k = (0.5, 0.84, 0.3) to the zone-boundary point k = (0, 1, 0). The least direct gap lies at a point near k = (0.17, 1, 0). Here k is in the reciprocal axes of the conventional cell."]}, "run_times": {"relaxation_and_ground_state": ["The learned potential PET-MAD, first guess at the structure, which DFT may not use (64 atoms): 43 s on 4 vCPUs (AMD EPYC).", "r²SCAN+rVV10 single point, 2 runs (64 atoms, 3×3×3 k-mesh, spin-polarised): 29 to 30 s each on 16 vCPUs (Intel Xeon).", "r²SCAN+rVV10 relaxation, 4 runs (64 atoms): from 33 s (72 k-points, 2 steps) to 67 s (3×3×3 k-mesh, 10 steps) on 16 vCPUs (Intel Xeon), summing to 3.4 min.", "r²SCAN+rVV10 single point with band energies, 5 runs (64 atoms, 3×3×3 k-mesh): from 26 s (bands at 23 k-points) to 36 s (bands at 16 k-points) on 16 vCPUs (Intel Xeon), summing to 2.6 min.", "Together these used 1.9 vCPU-hours."]}}